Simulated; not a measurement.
{"formula": "Na3AsS3", "space_group": "P2_13", "property": "point defect", "of": {"defect": "As on Na's site", "site": ["Na", "4a", 0.3115, 0.3115, 0.3115]}, "method": {"name": "r²SCAN supercell at one k-point, searched from several starting structures in PBEsol, corrected for its size, and set against HSE06's band edges", "program": "VASP 6.6.1, with our DFT code for the band edges and the permittivity, and pydefect 0.10.1 for the correction"}, "notes": ["Charges from +4 to 0 were calculated, in a supercell of 56 atoms whose images lie 12.1 Å apart. There, at one mean-value k-point, away from Γ, VASP relaxed 21 defect structures with PBEsol, and then, with r²SCAN, the best at each charge that the defect held. A relaxation stops, often at its first step in the second functional, once it is predicted to gain under 4 meV more in the first or 8 meV in the second, and that gain is counted. One that runs out of steps may have up to 50 meV left. The size correction (after Kumagai and Oba) uses a static permittivity of 9.9. Of three sites it is on the one that is lowest at a charge of +4, by 0.12 and 0.13 eV in PBEsol. Its other charges were started only there, and on another site its levels may differ.", "The remaining notes are on the crystal's structure and ground state.", "The gap in r²SCAN is typically 20 to 30% too narrow, by our tests."], "caution": "Some of these results are doubtful; see the notes after them.", "values": {"host_band_gap_eV": 3.43, "stable_charges": [2, 0], "further_charges_may_be_stable": true, "transition_levels": [{"charges": "+2/0", "above_valence_band_eV": 1.45, "below_conduction_band_eV": 1.98}], "formation_energy_with_fermi_level_at_valence_band_top_eV": {"+3": -0.87, "+2": -1.16, "+1": 0.29, "0": 1.74}, "formation_energy_with_fermi_level_in_mid_gap_eV": 1.74, "growth_for_these_energies": {"favours_the_defect": "most", "chemical_potentials_from_elements_at_0_K_eV": {"As": 0.0, "Na": -1.89}, "in_equilibrium_with": ["elemental As", "solid NaAsS₂ from the Materials Project"]}, "opposite_growth": {"chemical_potentials_from_elements_at_0_K_eV": {"As": -0.98, "Na": -1.77}, "in_equilibrium_with": ["solid Na₂S from the Materials Project", "solid Na₃AsS₄ (structure by analogy)"], "adds_to_formation_energy_eV": 1.1}, "capture_of_a_carrier": {"charge_before": 2, "captures": "electron", "zero_phonon_line_eV": 1.97, "relaxation_energy_eV": 0.96, "mean_phonon_energy_meV": 16, "huang_rhys_factor": 61.4, "classical_barrier_to_nonradiative_capture_eV": 0.27, "emission_peak_if_radiative_eV": 1.01, "emission_width_at_300_K_eV": 0.53}}, "structure": {"cell": {"a": 8.533}, "sites": [["Na", "4a", 0.0814, 0.0814, 0.0814], ["Na", "4a", 0.3115, 0.3115, 0.3115], ["Na", "4a", 0.8183, 0.8183, 0.8183], ["As", "4a", 0.5278, 0.5278, 0.5278], ["S", "12b", 0.0016, 0.2245, 0.3948]], "relaxed_in": "r²SCAN", "starting_structure": "a measured one from the Crystallography Open Database"}, "ground_state": {"method": "r²SCAN", "program": "our DFT code", "energy_above_hull_meV_per_atom": 0, "magnetic_order": "none"}, "notes_on_the_results": {"notes": ["Aligned by the mean electrostatic potential, HSE06's valence-band top lies 0.34 eV below r²SCAN's, and its conduction-band bottom 0.21 eV above r²SCAN's, whose gap is 2.88 eV with the supercell's settings. Unless it is said below, a deep level stays put while those edges move, so its depth changes by that edge's shift.", "The level (+2/0) takes more than one electron at once, but there the charge +1 lies 0.01 eV higher, so near that a negative U isn't shown.", "At a charge of +2, it has 3 S at 2.33 to 2.39 Å and 4 Na at 3.41 to 3.51 Å, where Na had 6 S at 2.84 to 3.00 Å, 1 As at 3.20 Å and 4 Na at 3.35 to 3.40 Å (of which 1 As is now 3.57 Å away and 3 S are now 3.25 to 3.34 Å away), and lies 0.4 Å off the site. At a charge of 0, it has 3 S at 2.30 to 2.63 Å and 3 Na at 3.03 to 3.47 Å, where Na had 6 S at 2.84 to 3.00 Å, 1 As at 3.20 Å and 4 Na at 3.35 to 3.40 Å (of which 1 Na is now 4.23 Å away, 1 As is now 3.73 Å away and 3 S are now 3.71 to 3.90 Å away), and lies 1.2 Å off the site.", "At a charge of +2 the defect can capture an electron from the conduction-band bottom, which frees 1.97 eV. The atoms then move, by 6.0 amu^½ Å in mass-weighted distance, and give 0.96 eV to phonons, so the emission peaks at 1.01 eV. Of that relaxation, 0.24 eV is the correction for the cell's size, mostly for the ions' polarisation beyond it. The motion and its forces are only those within the cell. By the forces that set off that motion, the phonons' mean energy is 16 meV, and so the Huang–Rhys factor is 61. That makes the band 0.29 eV wide at half its height in the cold, and 0.53 eV at 300 K. The two states' parabolas cross 0.27 eV up, which is the classical barrier to capture without light. Any error in HSE06's gap passes into these energies. This capture is at the level (+2/+1), 1.46 eV above the valence-band top and 1.97 eV below the conduction-band bottom. That isn't among the levels above, since the state at a charge of +1 misses being stable by 0.01 eV where it comes nearest. In that state, with one unpaired electron and 48% of the atoms' spin on one As, it has 3 S at 2.28 to 3.15 Å and 3 Na at 3.22 to 3.41 Å, where Na had 6 S at 2.84 to 3.00 Å, 1 As at 3.20 Å and 4 Na at 3.35 to 3.40 Å (of which 1 Na is now 3.69 Å away, 1 As is now 3.59 Å away and 3 S are now 3.16 to 3.52 Å away), and lies 0.6 Å off the site. Stiff modes rule the phonons' mean energy, so the Huang–Rhys factor is a lower bound. The electron is taken from its band's edge, though by this method it first traps itself in this crystal, by 0.75 eV, which would lower the zero-phonon line by as much. In our tests in GaN, this method's emission peaks were 0.15 to 0.9 eV too low.", "No run was made at a negative charge, since the search stops where PBEsol shows no level of the defect's own for more electrons, so such a state isn't ruled out.", "With the Fermi level less than 0.58 eV above the valence-band top its energy is below zero, so it would form until it had pushed the Fermi level back.", "The size correction reaches 1.9 eV, so the energy at a charge of +3 is less sure. Only the nearest neighbours are listed, so longer bonds may be left out. HSE06 often makes so wide a gap too narrow, by a few tenths of an eV or, in the widest, by over 2 eV, so levels may lie further from one edge or both than is given, and one just inside the true gap may be missed. The edges' error also passes into the formation energies of charged states, and of those with a shallow or localised carrier.", "The remaining notes are on the crystal's structure and ground state.", "Learned potentials relaxed some other structures of this formula and put them higher, and DFT didn't calculate them, so one may still be lower."], "on_the_method": {"known_error": "This sort of defect wasn't checked systematically, but donors' levels deeper than 0.1 eV were 0.4 eV from measured ones on average, and anion vacancies' 0.6 eV; formation energies were 0.5 eV off for Schottky and Frenkel pairs, nearly all in halides, and a like calculation of neutral oxygen vacancies was 0.8 eV off."}}, "run_times": {"this_property": ["Our DFT code, r²SCAN single point (28 atoms, 3×3×3 k-mesh): 9 s on 4 vCPUs (Intel Xeon 6975P-C).", "Our DFT code, HSE06 single point with band energies (28 atoms, 3×3×3 k-mesh, bands at 2 k-points): 3.1 min on 16 vCPUs (Intel Xeon).", "Our DFT code, r²SCAN single point with band energies (28 atoms, 32 k-points, bands at 4 k-points): 14 s on 4 vCPUs (AMD EPYC).", "Our DFT code, r²SCAN DFPT Γ-point phonons, permittivity and Born charges with their ground state (28 atoms, 32 k-points, further k-points of its own for the field's response): 88 s on 16 vCPUs (AMD EPYC).", "pydefect, finite-size charge corrections, 21 runs: 2 to 5 s each on 4 vCPUs, summing to 74 s.", "Its runs, timed or not, include those on the perfect crystal, and any on an element, but not those behind its hull of competing phases."]}}